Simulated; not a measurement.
{"formula": "C16H15N3OS", "space_group": "P-1", "property": "electric field gradients and quadrupole couplings", "method": {"name": "r²SCAN+rVV10", "program": "dft", "known_error": "In our tests on 74 crystals, 83 quadrupole couplings of various elements lay typically 10% from the measured ones, and within 25% four times in five, though small ones can be far off."}, "notes": ["The gradients are for atoms at rest. Vzz is the tensor's principal value of largest size. A coupling is the size of eQVzz/h, for the isotope's tabulated quadrupole moment Q (Stone, IAEA, INDC(NDS)-0833, 2021). A site's number counts its element's sites in the structure's order.", "Our tests had no ²H, and no ¹⁴N in a molecule. Where water or a CH₃, NH₃ or NH₄ group turns, a measured coupling is an average, and can be far smaller.", "The remaining notes are on the crystal's structure and ground state.", "In a crystal of molecules, the gap in r²SCAN+rVV10 was typically 35 to 45% narrower than by G₀W₀ in our tests."], "caution": "Some of these results are doubtful; see the notes after them.", "values": {"sites": {"C1": {"Vzz_1e21_V_per_m2": 1.74, "asymmetry": 0.41}, "C2": {"Vzz_1e21_V_per_m2": -3.69, "asymmetry": 0.24}, "C3": {"Vzz_1e21_V_per_m2": 1.78, "asymmetry": 0.3}, "C4": {"Vzz_1e21_V_per_m2": 3.07, "asymmetry": 0.29}, "C5": {"Vzz_1e21_V_per_m2": 3.3, "asymmetry": 0.06}, "C6": {"Vzz_1e21_V_per_m2": 0.67, "asymmetry": 0.85}, "C7": {"Vzz_1e21_V_per_m2": 3.98, "asymmetry": 0.53}, "C8": {"Vzz_1e21_V_per_m2": 2.8, "asymmetry": 0.17}, "C9": {"Vzz_1e21_V_per_m2": 3.07, "asymmetry": 0.07}, "C10": {"Vzz_1e21_V_per_m2": -1.73, "asymmetry": 0.44}, "C11": {"Vzz_1e21_V_per_m2": 3.17, "asymmetry": 0.1}, "C12": {"Vzz_1e21_V_per_m2": 2.09, "asymmetry": 0.33}, "C13": {"Vzz_1e21_V_per_m2": 2.91, "asymmetry": 0.21}, "C14": {"Vzz_1e21_V_per_m2": 2.92, "asymmetry": 0.26}, "C15": {"Vzz_1e21_V_per_m2": -3.03, "asymmetry": 0.83}, "C16": {"Vzz_1e21_V_per_m2": -2.22, "asymmetry": 0.21}, "H1": {"Vzz_1e21_V_per_m2": 2.91, "asymmetry": 0.08, "isotope": "2H", "quadrupole_coupling_size_MHz": 0.201, "highest_NQR_line_MHz": 0.155}, "H2": {"Vzz_1e21_V_per_m2": 2.82, "asymmetry": 0.04, "isotope": "2H", "quadrupole_coupling_size_MHz": 0.195, "highest_NQR_line_MHz": 0.148}, "H3": {"Vzz_1e21_V_per_m2": 2.94, "asymmetry": 0.09, "isotope": "2H", "quadrupole_coupling_size_MHz": 0.203, "highest_NQR_line_MHz": 0.157}, "H4": {"Vzz_1e21_V_per_m2": 2.47, "asymmetry": 0.07, "isotope": "2H", "quadrupole_coupling_size_MHz": 0.171, "highest_NQR_line_MHz": 0.131}, "H5": {"Vzz_1e21_V_per_m2": 2.61, "asymmetry": 0.21, "isotope": "2H", "quadrupole_coupling_size_MHz": 0.18, "highest_NQR_line_MHz": 0.144}, "H6": {"Vzz_1e21_V_per_m2": 2.86, "asymmetry": 0.05, "isotope": "2H", "quadrupole_coupling_size_MHz": 0.197, "highest_NQR_line_MHz": 0.15}, "H7": {"Vzz_1e21_V_per_m2": 2.59, "asymmetry": 0.06, "isotope": "2H", "quadrupole_coupling_size_MHz": 0.179, "highest_NQR_line_MHz": 0.137}, "H8": {"Vzz_1e21_V_per_m2": 2.93, "asymmetry": 0.06, "isotope": "2H", "quadrupole_coupling_size_MHz": 0.203, "highest_NQR_line_MHz": 0.155}, "H9": {"Vzz_1e21_V_per_m2": 2.88, "asymmetry": 0.05, "isotope": "2H", "quadrupole_coupling_size_MHz": 0.199, "highest_NQR_line_MHz": 0.152}, "H10": {"Vzz_1e21_V_per_m2": 2.8, "asymmetry": 0.03, "isotope": "2H", "quadrupole_coupling_size_MHz": 0.193, "highest_NQR_line_MHz": 0.146}, "H11": {"Vzz_1e21_V_per_m2": 2.78, "asymmetry": 0.04, "isotope": "2H", "quadrupole_coupling_size_MHz": 0.192, "highest_NQR_line_MHz": 0.146}, "H12": {"Vzz_1e21_V_per_m2": 2.78, "asymmetry": 0.07, "isotope": "2H", "quadrupole_coupling_size_MHz": 0.192, "highest_NQR_line_MHz": 0.147}, "H13": {"Vzz_1e21_V_per_m2": 2.87, "asymmetry": 0.07, "isotope": "2H", "quadrupole_coupling_size_MHz": 0.199, "highest_NQR_line_MHz": 0.152}, "H14": {"Vzz_1e21_V_per_m2": 2.84, "asymmetry": 0.06, "isotope": "2H", "quadrupole_coupling_size_MHz": 0.196, "highest_NQR_line_MHz": 0.15}, "H15": {"Vzz_1e21_V_per_m2": 2.94, "asymmetry": 0.08, "isotope": "2H", "quadrupole_coupling_size_MHz": 0.203, "highest_NQR_line_MHz": 0.156}, "O": {"Vzz_1e21_V_per_m2": 17.9, "asymmetry": 0.79, "isotope": "17O", "quadrupole_coupling_size_MHz": 11.1, "highest_NQR_line_MHz": 3.04}, "N1": {"Vzz_1e21_V_per_m2": -6.77, "asymmetry": 0.9, "Vzz_axis": "at 90° to the line to its nearest atom, an H", "isotope": "14N", "quadrupole_coupling_size_MHz": 3.35, "highest_NQR_line_MHz": 3.27}, "N2": {"Vzz_1e21_V_per_m2": -8.87, "asymmetry": 0.72, "Vzz_axis": "at 35° to its shortest bond (to C)", "isotope": "14N", "quadrupole_coupling_size_MHz": 4.38, "highest_NQR_line_MHz": 4.07}, "N3": {"Vzz_1e21_V_per_m2": -6.34, "asymmetry": 0.08, "Vzz_axis": "at 89° to its shortest bond (to C)", "isotope": "14N", "quadrupole_coupling_size_MHz": 3.13, "highest_NQR_line_MHz": 2.41}, "S": {"Vzz_1e21_V_per_m2": 22.2, "asymmetry": 0.4, "isotope": "33S", "quadrupole_coupling_size_MHz": 37.3, "highest_NQR_line_MHz": 19.2}}}, "structure": {"cell": {"a": 6.744, "b": 9.62, "c": 11.307, "alpha": 74.24, "beta": 80.72, "gamma": 83.42}, "sites": [["C", "2i", 0.0136, 0.0405, 0.2295], ["C", "2i", 0.0089, 0.8924, 0.6735], ["C", "2i", 0.1565, 0.1174, 0.3825], ["C", "2i", 0.2018, 0.9836, 0.1862], ["C", "2i", 0.2218, 0.4197, 0.0198], ["C", "2i", 0.228, 0.9138, 0.0805], ["C", "2i", 0.223, 0.7421, 0.5626], ["C", "2i", 0.2714, 0.3287, 0.9411], ["C", "2i", 0.2635, 0.5644, 0.9779], ["C", "2i", 0.2955, 0.4644, 0.383], ["C", "2i", 0.3445, 0.0595, 0.3395], ["C", "2i", 0.3677, 0.9942, 0.2424], ["C", "2i", 0.3647, 0.3814, 0.8205], ["C", "2i", 0.3577, 0.6186, 0.8581], ["C", "2i", 0.4071, 0.5261, 0.7807], ["C", "2i", 0.4328, 0.6759, 0.5591], ["H", "2i", 0.1189, 0.966, 0.8114], ["H", "2i", 0.0853, 0.8822, 0.0662], ["H", "2i", 0.14, 0.1643, 0.4607], ["H", "2i", 0.1173, 0.6573, 0.6036], ["H", "2i", 0.1394, 0.3973, 0.565], ["H", "2i", 0.1502, 0.3783, 0.1141], ["H", "2i", 0.1971, 0.796, 0.4673], ["H", "2i", 0.2377, 0.2162, 0.9742], ["H", "2i", 0.2259, 0.6336, 0.0406], ["H", "2i", 0.291, 0.9874, -0.0062], ["H", "2i", 0.3323, 0.8175, 0.0976], ["H", "2i", 0.4063, 0.3127, 0.7573], ["H", "2i", 0.3967, 0.7299, 0.8252], ["H", "2i", 0.4739, 0.0635, 0.3839], ["H", "2i", 0.5148, 0.9474, 0.212], ["O", "2i", 0.2005, 0.8421, 0.6377], ["N", "2i", 0.2692, 0.3905, 0.5032], ["N", "2i", 0.4338, 0.3036, 0.5401], ["N", "2i", 0.4904, 0.4212, 0.342], ["S", "2i", 0.1303, 0.5795, 0.3019]], "relaxed_in": "r²SCAN+rVV10", "starting_structure": "a measured one from the Crystallography Open Database"}, "ground_state": {"method": "r²SCAN+rVV10", "program": "dft", "energy_above_hull_meV_per_atom": 218, "magnetic_order": "none"}, "notes_on_the_results": {"notes": ["By Löwdin's projections, N1's p orbital along the axis of Vzz holds 1.52 electrons, and the two across it 1.18 each on average; N2's p orbital along the axis of Vzz holds 1.53 electrons, and the two across it 1.11 each on average; N3's p orbital along the axis of Vzz holds 1.49 electrons, and the two across it 1.19 each on average. These counts move charge from anions to cations, so they compare only between sites with like neighbours, and to about 0.03 electron. In our tests such counts followed large changes of a gradient, but not always those of about 10%.", "Where the asymmetry is near 1, Vzz's sign and axis say little.", "The remaining notes are on the crystal's structure and ground state.", "Its volume ends 7% smaller than in the measured structure from which it began. The calculation leaves out thermal and zero-point expansion."]}, "run_times": {"this_property": ["r²SCAN+rVV10 single point with electric field gradients (72 atoms, 60 k-points): 20 s on 16 vCPUs (AMD EPYC).", "r²SCAN+rVV10 single point (72 atoms, 60 k-points): 50 s on 16 vCPUs (AMD EPYC).", "Together these used 19 vCPU-minutes."]}}